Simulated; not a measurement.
{"formula": "SrY2O4", "space_group": "Fd-3m", "property": "point defect", "of": {"defect": "O vacancy"}, "method": {"name": "DD-RSH-CAM supercell at one k-point, with the atoms held where r²SCAN left them after a search in PBEsol, and corrected for its size", "program": "VASP 6.6.1, with our DFT code for the band gap and the permittivities, and pydefect 0.10.1 for the correction", "known_error": "Seven anion vacancies' levels were 0.2 eV from measured ones on average."}, "notes": ["Charges from +2 to 0 were calculated, in a supercell of 56 atoms whose images lie 9.8 Å apart. There, at one mean-value k-point, away from Γ, VASP relaxed five defect structures with PBEsol, and then, with r²SCAN, the best at each charge that the defect held. A relaxation stops, often at its first step in the second functional, once it is predicted to gain under 4 meV more in the first or 8 meV in the second, and that gain is counted. One that runs out of steps may have up to 50 meV left. The size correction (after Kumagai and Oba) uses a static permittivity of 13.0.", "In our tests on nine oxides of Zn, Cd or main-group metals, DD-RSH-CAM's gap was always wider than the measured one, by 0.7 eV on average. So this gap may be too wide, and levels may lie nearer one edge or both than is given.", "The remaining notes are on the crystal's structure and ground state.", "The gap in r²SCAN is typically 20 to 30% too narrow, by our tests."], "caution": "Some of these results are doubtful; see the notes after them.", "structure": {"origin_choice": 2, "cell": {"a": 9.78}, "sites": [["Sr", "8a", 0.125, 0.125, 0.125], ["Y", "16d", 0.5, 0.5, 0.5], ["O", "32e", 0.2669, 0.2669, 0.2669]], "relaxed_in": "r²SCAN", "starting_structure": "a calculated one from the Open Quantum Materials Database"}, "values": {"host_band_gap_eV": 6.84, "stable_charges": [2, 1, 0], "further_charges_may_be_stable": true, "transition_levels": [{"charges": "+2/+1", "above_valence_band_eV": 3.71, "below_conduction_band_eV": 3.13}, {"charges": "+1/0", "above_valence_band_eV": 5.03, "below_conduction_band_eV": 1.81}]}, "ground_state": {"method": "r²SCAN", "program": "our DFT code", "energy_above_hull_meV_per_atom": 26, "magnetic_order": "none"}, "notes_on_the_results": {"notes": ["VASP then ran DD-RSH-CAM on three of the defect's structures and on the perfect cell, with the atoms held. Those are the states that were stable in r²SCAN or might become so, and the hybrid hasn't tested any other charge. The valence-band top is the perfect cell's highest level, moved by r²SCAN's step from its k-point to the true top, and the gap of 6.8 eV is DD-RSH-CAM's by our DFT code. DD-RSH-CAM's share of exact exchange falls from 100% at short range to 29% at long range, which is the inverse of the crystal's electronic permittivity, and is half way between at 0.4 Å.", "As the Fermi level rises through the gap, the defect's charge goes from +2 to +1, then 0. (+2/+1) lies 3.71 eV above the valence-band top and 3.13 eV below the conduction-band bottom. (+1/0) lies 5.03 eV above the valence-band top and 1.81 eV below the conduction-band bottom. No negative state was found to be stable in the gap.", "Counting from the valence-band top, the study from r²SCAN's energies, in HSE06's gap of 5.3 eV, has (+2/+1) at 2.55 eV; (+1/0) at 3.98 eV. That puts (+2/+1) 2.73 eV and (+1/0) 1.29 eV below HSE06's conduction-band bottom.", "At a charge of +2, its 3 nearest Y (at first 2.29 Å away) move about 0.25 Å outwards, and its nearest Sr (at first 2.40 Å away) moves about 0.2 Å outwards. At a charge of +1, with one unpaired electron and 72% of the atoms' spin on three Y and one Sr, its 3 nearest Y (at first 2.29 Å away) move about 0.15 Å outwards, and its nearest Sr (at first 2.40 Å away) moves about 0.05 Å outwards. At a charge of 0, its 3 nearest Y (at first 2.29 Å away) move about 0.1 Å outwards, and its nearest Sr (at first 2.40 Å away) moves about 0.05 Å outwards.", "No run was made at a negative charge, since the search stops where PBEsol shows no level of the defect's own for more electrons, so such a state isn't ruled out.", "The remaining notes are on the crystal's structure and ground state.", "The crystal lies 26 meV per atom above another structure of this formula, a measured one (COD 2002282) in space group Pnma."]}, "run_times": {"this_property": ["Our DFT code, r²SCAN DFPT permittivity and Born charges with their ground state (14 atoms, 4×4×4 k-mesh, further k-points of its own for the field's response): 11 s on 16 vCPUs (AMD EPYC).", "Our DFT code, RPA@r²SCAN dielectric matrix at one q-point with its ground state (14 atoms, 4 k-points, 976 empty bands, 150 eV screening cutoff): 15 s on 16 vCPUs (AMD EPYC).", "Our DFT code, DD-RSH-CAM single point (14 atoms, 3×3×3 k-mesh): 16 s on 16 vCPUs (AMD EPYC).", "Our DFT code, DD-RSH-CAM's screened stand-in single point with band energies (14 atoms, 3×3×3 k-mesh, bands at 1 k-point): 20 s on 16 vCPUs (AMD EPYC).", "Our DFT code, r²SCAN single point (14 atoms, 4×4×4 k-mesh): 7 s on 4 vCPUs (AMD EPYC).", "Our DFT code, HSE06 single point with band energies (14 atoms, 3×3×3 k-mesh, bands at 1 k-point): 18 s on 16 vCPUs (AMD EPYC).", "Our DFT code, r²SCAN single point with band energies (14 atoms, 5×5×5 k-mesh, bands at 4 k-points): 9 s on 4 vCPUs (AMD EPYC).", "Our DFT code, r²SCAN DFPT Γ-point phonons, permittivity and Born charges with their ground state (14 atoms, 4×4×4 k-mesh, further k-points of its own for the field's response): 29 s on 16 vCPUs (AMD EPYC).", "pydefect, finite-size charge corrections, 7 runs: 2 s each on 4 vCPUs, summing to 14 s.", "Its runs, timed or not, include those on the perfect crystal, and the semilocal search for the defect's structures."]}}